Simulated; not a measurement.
{"formula": "RbNa2CeCl6", "space_group": "R3", "property": "effective masses", "method": {"name": "r²SCAN+U without spin–orbit coupling or phonons, as the bare bands' conductivity masses, averaged over each edge's carriers at 300 K", "program": "The DFT code and BoltzTraP2 26.3.1"}, "notes": ["A carrier's mass is the harmonic mean over directions.", "The distance to the next band is the least at one k-point, among the states within 0.1 eV of the edge.", "A density-of-states mass is that of one band with both spins which would hold as many carriers.", "The moments are held in their order, which a real crystal may have lost at 300 K. Another order, even of nearly the same energy, can halve or double a heavy mass.", "Values are capped at 50 mₑ. A heavier mass is only rough, and the interpolation's noise can make it far too light.", "These masses can depend strongly on the U, and with the same U two codes differed by a quarter in one of our tests. Real carriers in such a crystal may hop as small polarons, which are left out.", "Coordinates of k are in the reciprocal axes of the conventional cell.", "The remaining notes are on the crystal's structure and ground state.", "In our tests on UO₂, CeO₂ and CeF₃, the gap in r²SCAN+U was about 1 to 3 eV too narrow (against the measured gaps in Chen and Kaltsoyannis, J. Phys. Chem. C 126, 11426, 2022; Lukens et al., Chemical Science, 2023; and Itoh et al., Journal of Luminescence, 2009).", "r²SCAN+U can choose the wrong magnetic order, or give one to a crystal that really has none."], "caution": "Some of these results are doubtful; see the notes after them.", "structure": {"cell": {"a": 7.28, "c": 19.563}, "sites": [["Rb", "3a", 0, 0, 0], ["Na", "3a", 0, 0, 0.2087], ["Na", "3a", 0, 0, 0.7211], ["Ce", "3a", 0, 0, 0.5229], ["Cl", "9b", -0.0033, 0.3222, 0.1244], ["Cl", "9b", 0.0949, 0.7415, 0.2847]], "relaxed_in": "r²SCAN+U (U = 1 eV on Ce)", "starting_structure": "a calculated one from the Alexandria database"}, "values": {"electron_mass_mₑ": "over 50", "electron_masses_by_direction_mₑ": {"in the ab plane": "over 50", "along c": "over 50"}, "electron_density_of_states_mass_mₑ": 41, "effective_density_of_conduction_states_at_300_K_per_cm3": 6.5e+21, "conduction_bottom_at": "near k = (0.47, −0.32, 0.44)", "distance_to_the_next_conduction_band_of_its_spin_eV": 0.0, "distance_to_the_conduction_bottom_of_the_other_spin_eV": 0.84, "hole_mass_mₑ": "over 50", "hole_masses_by_direction_mₑ": {"in the ab plane": "over 50", "along c": "over 50"}, "hole_density_of_states_mass_mₑ": 25, "effective_density_of_valence_states_at_300_K_per_cm3": 3.2e+21, "valence_top_at": "zone-boundary point k = (0.5, 0, 0.5)", "distance_to_the_next_valence_band_of_its_spin_eV": 2.04, "distance_to_the_valence_top_of_the_other_spin_eV": 2.04}, "ground_state": {"method": "r²SCAN+U", "program": "dft", "energy_above_hull_meV_per_atom": 40, "magnetic_order": "ferromagnetic", "kind_of_order_is_decided_in_this_method": false}, "notes_on_the_results": {"notes": ["Electrons, whose edge lies at a point near k = (0.47, −0.32, 0.44): 900 mₑ in the ab plane and 2000 along c, with a harmonic mean of 1100. Their density-of-states mass, that of one band with both spins which would hold as many carriers as all their valleys do, is 40.7 mₑ. At the edge's own wavevector, the next band of its spin lies 0.02 eV higher. Among the states within 0.1 eV of the edge, that vertical distance falls to zero. The other spin's edge lies about 0.84 eV higher.", "The valence band comes within 0.02 eV of its top at a point near k = (0.47, −0.32, 0.44) too.", "Holes, whose edge lies at the zone-boundary point k = (0.5, 0, 0.5): 6800 mₑ in the ab plane and over 100000 along c, with a harmonic mean of 10000. Their band comes within 0.02 eV of that edge at a point near k = (0.47, −0.32, 0.44), where the gap counts as direct. Their density-of-states mass, that of one band with both spins which would hold as many carriers as all their valleys do, is 25.1 mₑ. At the edge's own wavevector, the next band of its spin lies 2.07 eV lower. Among the states within 0.1 eV of the edge, that vertical distance falls to about 2.04 eV. The other spin's edge lies about 2.04 eV lower.", "The gap of these bands, 2.16 eV, is well under HSE06's, 4.87, so their edges may be other states than the real ones, or have other shapes.", "The conduction band may be cerium's 4f, which r²SCAN misplaces.", "The remaining notes are on the crystal's structure and ground state.", "The magnetic order is undecided, since the lowest states are too close to rank with confidence. The spins lie 7.3 Å or more apart and hardly couple, so they would be paramagnetic at all but the lowest temperatures."], "on_the_method": {"known_error": "We have no test on magnets or on bands as narrow as its electrons' and holes', whose masses depend strongly on the functional and the U, and whose real carriers often hop as small polarons."}}, "run_times": {"this_property": ["r²SCAN+U single point with band energies, 5 runs (10 atoms, 128 k-points, spin-polarised): from 23 s (bands at 40 k-points) to 92 s (bands at 320 k-points) on 16 vCPUs, summing to 4.5 min.", "BoltzTraP2, band interpolation and Boltzmann transport (10 atoms, 4 bands, 40 irreducible k-points): 4 s on 4 vCPUs (Intel Xeon).", "Together these used 71 vCPU-minutes."]}}